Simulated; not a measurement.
{"formula": "NiCu2Zn6", "space_group": "P-3m1", "property": "optical response and colour of a metal", "method": {"name": "r²SCAN", "program": "dft", "known_error": "In our tests on 21 metals, its reflectance near 633 nm missed the measured one by 4 percentage points in the median, but by 19 to 28 in copper, TiN and AuAl₂, and in an earlier test by 38 in VN."}, "notes": ["The spectrum is that of independent particles, without local fields or spin–orbit coupling. The free electrons' damping isn't calculated, but taken as 0.1 eV. The transitions between bands are smeared by 0.1 eV, and their lifetimes, which would smooth peaks and dips, are left out.", "A reflectance is a flat surface's at normal incidence, and the colour is that of its mirror reflection in daylight. They and ε are means over polarisations. The film is free-standing and has that mean ε, and the sunlight is AM1.5G. The sphere is far smaller than the wavelength, and a value for a range is a mean over photon energy. The dip is the lowest clear local minimum from 390 to 750 nm, and its place is only rough.", "r²SCAN puts the filled d bands of Cu too high, so any transitions from them begin too low, in a true metal by some tenths of an eV.", "The lowest plasmon is taken as the first energy at which ε₁ rises through zero with an ε₂ under 2, or under 5 if that zero is sharp. The strongest peak of energy loss can lie far higher. Over 8 eV ε₁ often grazes zero, so the plasmon can be many eV wide, and another zero could have counted. Its energy hasn't been tested against measurement."], "structure": {"cell": {"a": 4.144, "c": 7.709}, "sites": [["Ni", "1a", 0, 0, 0], ["Cu", "2d", "1/3", "2/3", 0.2178], ["Zn", "2c", 0, 0, 0.3185], ["Zn", "2d", "1/3", "2/3", 0.5526], ["Zn", "2d", "1/3", "2/3", 0.8964]], "relaxed_in": "r²SCAN", "starting_structure": "a calculated one from the Alexandria database"}, "values": {"unscreened_plasma_energy_of_free_electrons_eV": 7.57, "least_unscreened_plasma_energy_over_polarisations_eV": 6.86, "polarisation_of_plasmon_and_onset": "across c", "lowest_plasmon_eV": 13.08, "interband_onset_eV": null, "reflectance_percent": {"450 nm": 65, "550 nm": 62, "633 nm": 56, "650 nm": 57}, "permittivity_at_633_nm": {"ε1": -4.2, "ε2": 17}, "dip_in_reflectance": {"wavelength_nm": 630, "reflectance_percent": 56}, "interband_ε2": {"0.5 eV": 96, "0.75 eV": 50, "1 eV": 18, "1.25 eV": 11, "1.5 eV": 11, "2 eV": 18, "3 eV": 9.6, "5 eV": 6.4}, "plasmonic_quality_−ε1/ε2_at_633_nm": 0.24, "colour_CIELAB": {"L*": 83, "a*": -4, "b*": -3, "C*": 5}, "sunlight_absorbed_by_an_opaque_piece_percent": 27, "daylight_through_a_10_nm_film_percent": 20, "width_of_hyperbolic_range_eV": 0.0, "absorption_of_a_small_sphere_in_water_um2_per_um3": {"400 to 700 nm": 16, "700 to 1350 nm": 3.9}, "mean_interband_ε2_from_800_to_2500_nm": 33}, "ground_state": {"method": "r²SCAN", "program": "dft", "energy_above_hull_meV_per_atom": 62, "magnetic_order": "none"}, "notes_on_the_results": {"notes": ["The free electrons' plasma energy is 7.57 eV (7.9 across c and 6.9 along c). The plasmon is given for light polarised across c, where the crystal conducts best. That polarisation's ε₁ first rises through zero at 3.32 eV, but with an ε₂ of 11 that is too damped to count as a plasmon. The lowest zero that is sharp, or has little loss, is the plasmon at 13.08 eV.", "Up to 8 eV, the mean ε₂ of the transitions between bands has local peaks of 22 at 2.2 eV and 14 at 3.8 eV. For light polarised across c, the ε₂ of the transitions between bands is already over 1 at 0.3 eV, the lowest energy that is looked at, so no onset is given. A clear window, in which it stays under 1 just above the plasmon, is looked for only where the plasmon lies under 5 eV.", "At 633 nm, depending on the polarisation, it reflects 59% across c and 51% along c, a contrast of 8 points.", "Between 0.5 and 5 eV, a small sphere of it in water absorbs with its most prominent peak at 3.21 eV, where its cross-section for each volume is 39 μm² per μm³ and ε is −5.8 + 7.9i for the polarisation that absorbs most. By 5 eV that cross-section has risen further, to 76. The sphere's plasmon needs ε₁ near −3.5 and a small ε₂.", "From 3.52 eV to 3.76 eV, ε₁ is negative for one polarisation and positive for another, and that is the widest of several such stretches. But to count as hyperbolic it has to be larger in size than ε₂ in both, and no such range is 0.05 eV wide. Within that stretch it comes nearest at 3.64 eV, where ε is −5.3 + 14i across c and 2.3 + 12i along c."]}, "run_times": {"this_property": ["r²SCAN single point with independent-particle optics (9 atoms, 576 k-points, 108 bands, k·p interpolation between the k-points): 95 s on 4 vCPUs (Intel Xeon)."]}}